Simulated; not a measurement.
{"formula": "Pr9Ga4", "space_group": "I4/m", "property": "relaxed structure and formation energy", "method": {"name": "r²SCAN", "program": "our DFT code", "known_error": "On compounds of trivalent lanthanides with 4f in the core in our tests, it missed measured volumes by 1.5% and five formation enthalpies by 0.1 eV per atom on average. Its competing phases and elements may have used one too. Put on one zero, their energies agreed within 0.13 meV per atom in nine of ten, but about one magnetic run in fifty ended in another state."}, "notes": ["A learned potential took the relaxation's first steps, and DFT finished it. No distortion of lower symmetry was looked for, except any that an order of spins or orbitals brings, so the crystal may be unstable against one.", "The hull is built from a list of measured and predicted phases of these elements, in the same method. Most of those were relaxed by a learned potential and then loosely by DFT, which in a few left the potential's cell as it was.", "The states at the Fermi level are averaged over about 0.1 eV.", "A label such as Pr1 counts that element's sites, in the structure's order.", "The formation energy is relative to double hcp Pr and α-Ga.", "Our list of phases has no other structure of this formula, so none was compared.", "Pr is calculated as trivalent, with its 4f electrons held in the core, so their moment and levels are left out. Its PAW file is pslibrary's, regenerated with an added f projector that was set by agreement with VASP.", "Holding 4f in the core leaves false steps in formation energy from one lanthanide to the next. The energy above the hull mostly cancels these steps. A frozen 4f shell overstates the lanthanides' contraction. In our r²SCAN tests against measured cells, insulators' volumes were typically 2% too large with Pr or Nd and 1 to 2% too small with Dy to Tm, against 0.5% too large with Y, La or Lu."], "structure": {"cell": {"a": 12.21, "c": 5.225}, "sites": [["Pr", "2a", 0, 0, 0], ["Pr", "8h", 0.0928, 0.3698, 0], ["Pr", "8h", 0.3149, 0.6141, 0], ["Ga", "8h", 0.1137, 0.7695, 0]], "relaxed_in": "r²SCAN", "before_relaxation": {"source": "a calculated one from the Materials Project", "space_group": "I4/m", "cell": {"a": 12.205, "c": 5.206}, "sites": [["Pr", "2a", 0, 0, 0], ["Pr", "8h", 0.094, 0.3698, 0], ["Pr", "8h", 0.3141, 0.6136, 0], ["Ga", "8h", 0.1125, 0.7697, 0]]}}, "values": {"formation_energy_eV_per_atom": -0.433, "energy_above_hull_meV_per_atom": 4, "band_gap_eV": 0.0, "states_at_fermi_level_per_eV_per_atom": 0.81, "unenhanced_sommerfeld_coefficient_mJ_per_K2_per_mol_of_atoms": 1.9, "density_g_per_cm3": 6.6, "volume_Å3_per_atom": 29.96, "magnetic_order_without_4f_moments": "none", "dimensions_of_bonding": 3, "is_polar": false, "nearest_neighbours_Å": {"Pr–Ga": 3.04}, "neighbours": {"Pr1": "4 Ga at 3.14 Å and 8 Pr at 3.73 Å [cuboctahedron]", "Pr2": "4 Ga (1 at 3.04, 2 at 3.39 and 1 at 3.55 Å) and 8 Pr at 3.46 to 3.90 Å", "Pr3": "5 Ga (3 at 3.10 and 2 at 3.86 Å) and 7 Pr at 3.46 to 3.76 Å", "Ga": "10 Pr at 3.04 to 3.86 Å"}, "lowest_mixture_of_other_formulas": [{"formula": "Pr5Ga3", "space_group": "P4/ncc", "share_of_atoms": 0.821, "formation_energy_eV_per_atom": -0.532, "structure_is_from": "the Materials Project"}, {"formula": "Pr", "share_of_atoms": 0.179}], "energy_above_that_mixture_meV_per_atom": 4}, "notes_on_the_results": {"notes": ["No lower state came from starting with parallel or opposed spins. The relaxation ended with a net 0.23 μB in its cell of 13 atoms, which counts as only a trace, so the final run had no spin."]}, "run_times": {"relaxation_and_ground_state": ["Our DFT code, r²SCAN single point, 3 runs (13 atoms): from 16 s (160 k-points, light settings) to 36 s (24 k-points, spin-polarised) on 4 vCPUs (AMD EPYC), summing to 68 s.", "Our DFT code, r²SCAN single point, 8 runs: from 10 s to 99 s (both of those: 13 atoms, 160 k-points, spin-polarised, light settings) on 16 vCPUs (AMD EPYC), summing to 4.2 min.", "Our DFT code, r²SCAN relaxation, 2 runs (13 atoms, 160 k-points, spin-polarised, 6 steps): 37 to 45 s each on 16 vCPUs (AMD EPYC).", "Our DFT code, r²SCAN single point (26 atoms, 96 k-points, spin-polarised, light settings): 9.3 min on 16 vCPUs (AMD EPYC).", "Our DFT code, r²SCAN single point with band energies (13 atoms, 160 k-points, bands at 101 k-points): 15 s on 16 vCPUs (AMD EPYC).", "Together these used 4.1 vCPU-hours."]}}